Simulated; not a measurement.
{"fragment": "N(CH3)2", "formula": "C2H6N", "covered_by": "P*, 6 in the cell, or 5.9 a nm²", "face": "RhAl(110)", "about": "Part of a network of reactions for the thermal atomic layer deposition of RhAl on itself. The slab was cut from the crystal at rev-vdW-DF2's lattice (a = 2.990 Å), and is 6.4 Å thick, with its lowest 50% of atoms held and Al and Rh outermost. In rev-vdW-DF2 it had the lowest surface energy of 8 endings of 5 low-index faces that aren't polar, each in its smallest cell, at chemical potentials midway between those of the film's equilibria with its two neighbouring solids. In rev-vdW-DF2's tests of this slab with Cl, CO and an adatom, a finer k-mesh than the energies' moved an energy of adsorption by up to 0.04 eV (2.3%), a wider cell (where the site was the same) by 0.009 eV (0.5%), and more held layers by 0.06 eV (3.7%), where the percentages are of those energies' mean size.", "method": "Plane-wave PAW DFT in our DFT code. rev-vdW-DF2 made the structures and vibrations, from starts that learned potentials proposed, and r²SCAN+rVV10, optB88-vdW and RPBE are single points on those structures. optB88-vdW is close kin to rev-vdW-DF2, so their agreement shows little. RPBE has no dispersion, so it binds large fragments too weakly, to the slab and to each other. A star marks what is adsorbed. Energies are electronic, with no zero-point energy unless they say so. PET-MAD ran with D3 dispersion. The slab is Al32Rh32, with its lowest 32 atoms held, in a cell of 1.01 nm² by 25 Å, with a dipole correction. Its k-mesh is 2×2 shifted for structures and 3×3 for energies, which are extrapolated from a Gaussian smearing of 0.2 eV. Each energy had a search for lower electronic states. rev-vdW-DF2's also tested for a magnet, and the other methods have spin only where it found one. In a bond or a structure the slab's atoms are marked (s) and the layer's (l), and z is from the slab's highest atom under the layer alone. Atoms count as bonded within 1.22 times the sum of their covalent radii plus 0.1 Å, and hollows of different stacking aren't told apart. Wavenumbers are with the slab held still, so by the reduced mass the stretch of a bond to one of its atoms is too low, by up to about half where that atom is much the lighter. The layer is held still too, so the stretch of a heavy atom's bond to one of its light atoms can be several times too low. The layer serves as the surface. Its atoms stay near their places in the lowest arrangement found in which all touch the slab, and none of the slab's moves by over about 1.8 Å. Each energy is taken against that layer alone. Whatever the equation names is added to the whole layer. Whether such a layer would form, or last at a process's temperature, isn't tested here.", "the_layer_alone_in_rev-vdW-DF2": {"copies_by_their_bonds": {"P to 1 Al and 1 Rh": 4, "P to 1 Al and 2 Rh": 2}, "contacts_of_bonding_length_between_copies": {"P–P": 5}}, "known_errors": ["Against 9 binding energies of H, O and small molecules on Ru, Rh and Ir, derived from measurements, the mean absolute error was 0.33 eV (29% of the mean size) in rev-vdW-DF2, 0.49 (43%) in r²SCAN+rVV10, 0.33 (29%) in optB88-vdW and 0.29 (25%) in RPBE. In rev-vdW-DF2, all of them were too strong. RPBE's error is mostly that of NH₃ and two alkanes, which it binds too weakly or not at all. In rev-vdW-DF2, 7 differences between them of over 0.2 eV (0.61 on average) were 25% off, and 100% had the right sign. So rev-vdW-DF2 missed our pass mark (0.2 eV and 25%, with differences under 50% off and 85% right in sign). Trends between faces are barely tested. No measured case had a halogen, a precursor or a large ligand, or was on Mo or a compound.", "That check is of clean faces. Among spectators only two values were checked, water's binding among O on Ru and CO's barrier to burning among O on Rh (with 0.44 of a layer, against the measured 0.5), and the mean absolute error was 0.18 eV (20% of the mean size) in rev-vdW-DF2, 0.33 (37%) in r²SCAN+rVV10, 0.18 (21%) in optB88-vdW and 0.27 (30%) in RPBE. These are too few for a pass.", "A lower arrangement may exist. A fragment that is no step's reactant has seldom had such a start.", "Of 161 random states and tops on covered faces, a search twice as long from another seed found one lower by over 0.1 eV for 29 (18%), by 1.12 eV at most, and only a higher one for 25. It found one for 1 of the 2 that had none.", "In 14 random cases with no spin in the narrower cells, VASP's r²SCAN+rVV10 gave the saddles' heights over their two ends within 0.008 eV of this program's on average (1.0% of their mean size), and 0.04 eV at worst."], "search": "The learned potential PET-MAD relaxed 112 starts, and then 64 changes to the lowest. Another learned potential relaxed the lowest again, with more starts. DFT relaxed 5 of the proposed structures.", "reaction": "2 CH4(g) + NH3(g) → N(CH3)2* + 2.5 H2(g)", "its_energy_eV": {"covered": {"rev-vdW-DF2": 1.21, "r²SCAN+rVV10": 1.42, "optB88-vdW": 1.13, "RPBE": 2.45, "range": "1.32 eV, 85% of their mean size (0.29 eV without RPBE)", "signs": "agree"}, "clean": {"rev-vdW-DF2": 1.35, "r²SCAN+rVV10": 1.49, "optB88-vdW": 1.28, "RPBE": 2.56}}, "rise_from_the_clean_face_eV": {"rev-vdW-DF2": -0.14, "r²SCAN+rVV10": -0.06, "optB88-vdW": -0.15, "RPBE": -0.11, "range": "0.09 eV, 78% of their mean size (0.09 eV without RPBE)", "signs": "agree"}, "in_rev-vdW-DF2": {"bonded": "N to 1 Al and 1 P", "bonded_on_the_clean_face": "N to 1 Al and 1 Rh", "bonds_to_the_slab_Å": {"N5–P(l)": [1.88], "N5–Al(s)": [2.05]}, "own_bonds_Å": {"C1–H2": 1.1, "C1–H3": 1.1, "C1–H4": 1.1, "C1–N5": 1.48, "N5–C6": 1.48, "C6–H7": 1.1, "C6–H8": 1.1, "C6–H9": 1.1}, "bader_charge_e": -0.65, "bader_charges_e": {"C1": 0.29, "H2": 0.02, "H3": 0.02, "H4": 0.03, "N5": -1.36, "C6": 0.29, "H7": 0.02, "H8": 0.02, "H9": 0.03}, "work_function_eV": {"the_layer_alone": 5.18, "with_it": 4.57}, "wavenumbers_cm-1": "80 170 183 227 246 263 303 443 474 875 995 1071 1100 1135 1191 1377 1402 1410 1424 1430 1443 2915 2918 2990 2991 3011 3012", "structure_Å": "C1 0.00 0.00 3.21; H2 0.35 0.86 2.62; H3 -0.55 0.37 4.09; H4 0.87 -0.59 3.54; N5 -0.88 -0.85 2.38; C6 -1.39 -1.97 3.21; H7 -2.08 -2.59 2.62; H8 -1.93 -1.58 4.08; H9 -0.54 -2.59 3.54; Al(s) -0.43 -1.17 0.41; P(l) -2.33 0.16 1.73"}, "doubts": ["Some of these results are doubtful; see the notes after them."], "notes_on_the_results": {"doubts": ["N(CH3)2* moves an atom of the slab or the layer by 0.96 Å, so it doesn't simply lie on the face as that was cut."]}, "run_times": ["a search for a fragment's layers with the learned potential PET-MAD (82 atoms): 1,605 s on 16 vCPUs (AMD EPYC).", "anneals by molecular dynamics, and relaxations with a learned potential, and not DFT (70 atoms): 127 s on one shared H100.", "relaxations with a learned potential, and not DFT, 2 runs (70 to 79 atoms): 1 to 30 s each on one shared H100.", "rev-vdW-DF2 relaxation of a slab in our DFT code, 10 runs (70 to 79 atoms): 47 to 195 s each on 16 vCPUs (AMD EPYC, Intel Xeon).", "rev-vdW-DF2 single point on a slab in our DFT code, with a search for lower electronic states, 5 runs (70 to 79 atoms): 26 to 382 s each on 16 vCPUs (AMD EPYC, Intel Xeon).", "a search for a fragment's poses with the learned potential PET-MAD (79 atoms): 447 s on 16 vCPUs (AMD EPYC).", "r²SCAN+rVV10 single point on a slab in our DFT code, with a search for lower electronic states, 2 runs (70 to 79 atoms): 92 to 267 s each on 16 vCPUs (AMD EPYC, Intel Xeon).", "optB88-vdW single point on a slab in our DFT code, with a search for lower electronic states, 2 runs (70 to 79 atoms): 34 to 43 s each on 16 vCPUs (AMD EPYC, Intel Xeon).", "RPBE single point on a slab in our DFT code, with a search for lower electronic states, 2 runs (70 to 79 atoms): 61 to 111 s each on 16 vCPUs (Intel Xeon).", "rev-vdW-DF2 force constants of an adsorbate by finite differences in our DFT code, 2 runs (79 atoms): 244 to 769 s each on 16 vCPUs (AMD EPYC, Intel Xeon)."]}